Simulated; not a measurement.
{"formula": "BaGa2Se4", "space_group": "I422", "property": "infrared spectrum", "method": {"name": "r²SCAN+rVV10, from the harmonic vibrations at Γ and the Born charges, with the response to a field in r²SCAN", "program": "dft", "known_error": "In our tests of r²SCAN on 200 measured infrared and Raman lines of 41 crystals, half of the frequencies were within 1.6% and nine in ten within 7%, soft ones worst, but no intensity was compared with a measurement."}, "notes": ["Only a few kinds of bond are examined in naming a mode's motion, so it may also stretch others.", "The lines are at their harmonic, transverse frequencies. Stability away from Γ wasn't calculated. Intensities are areas, averaged over directions and for a mole of the formula as it's written. A relative one has the largest as 100, and is null where symmetry forbids the line. Brackets give the direction of the field that is absorbed. Only the main shares of the kinetic energy are given.", "The remaining notes are on the crystal's structure and ground state.", "The gap in r²SCAN+rVV10 is typically 20 to 30% too narrow, by our tests."], "structure": {"cell": {"a": 7.995, "c": 6.242}, "sites": [["Ba", "2a", 0, 0, 0], ["Ga", "4c", 0, 0.5, 0], ["Se", "8j", 0.1636, 0.6636, 0.25]], "relaxed_in": "r²SCAN+rVV10", "starting_structure": "a calculated one from the Open Quantum Materials Database"}, "values": {"infrared_active_lines": 8, "strongest_line_cm-1": 218, "its_intensity_km_per_mol": 642, "total_intensity_km_per_mol": 1327, "highest_polar_longitudinal_frequency_cm-1": 272, "lines": [{"frequency_cm-1": 34, "symmetry": "A2 (∥ c)", "relative_intensity": 1, "raman_active": false, "kinetic_energy": "Ba 50%, Se 45%"}, {"frequency_cm-1": 83, "symmetry": "E (⊥ c)", "relative_intensity": 0, "raman_active": true, "kinetic_energy": "Se 51%, Ga 43%"}, {"frequency_cm-1": 87, "symmetry": "E (⊥ c)", "relative_intensity": 12, "raman_active": true, "kinetic_energy": "Ba 52%, Se 30%, Ga 18%"}, {"frequency_cm-1": 104, "symmetry": "A2 (∥ c)", "relative_intensity": 5, "raman_active": false, "kinetic_energy": "Se 70%, Ba 27%"}, {"frequency_cm-1": 108, "symmetry": "B1", "relative_intensity": null, "raman_active": true, "kinetic_energy": "Se 100%"}, {"frequency_cm-1": 134, "symmetry": "E (⊥ c)", "relative_intensity": 22, "raman_active": true, "kinetic_energy": "Se 71%, Ba 18%"}, {"frequency_cm-1": 152, "symmetry": "B2", "relative_intensity": null, "raman_active": true, "kinetic_energy": "Se 67%, Ga 33%"}, {"frequency_cm-1": 176, "symmetry": "B1", "relative_intensity": null, "raman_active": true, "kinetic_energy": "Se 100%"}, {"frequency_cm-1": 205, "symmetry": "A1", "relative_intensity": null, "raman_active": true, "kinetic_energy": "Se 100%", "motion": "stretches Ga–Se"}, {"frequency_cm-1": 209, "symmetry": "E (⊥ c)", "relative_intensity": 3, "raman_active": true, "kinetic_energy": "Se 54%, Ga 45%", "motion": "stretches Ga–Se"}, {"frequency_cm-1": 218, "symmetry": "A2 (∥ c)", "relative_intensity": 100, "raman_active": false, "kinetic_energy": "Ga 67%, Se 32%", "motion": "stretches Ga–Se"}, {"frequency_cm-1": 250, "symmetry": "E (⊥ c)", "relative_intensity": 64, "raman_active": true, "kinetic_energy": "Ga 58%, Se 42%", "motion": "stretches Ga–Se"}, {"frequency_cm-1": 289, "symmetry": "B2", "relative_intensity": null, "raman_active": true, "kinetic_energy": "Ga 67%, Se 33%", "motion": "stretches Ga–Se"}]}, "ground_state": {"method": "r²SCAN+rVV10", "program": "dft", "energy_above_hull_meV_per_atom": 8, "magnetic_order": "none"}, "notes_on_the_results": {"notes": ["By symmetry, the optical modes are A1 + 2B1 + 2B2, seen in Raman spectra alone; 3A2, seen in infrared spectra alone; and 5E, seen in both Raman and infrared spectra.", "The Born charges, as means over directions and each element's atoms, are 2.74 for Ba, 2.49 for Ga and −1.93 for Se. A line's dipole needn't follow from the mean Born charges, since their principal values run from 1.89 to 3.61 for Ga and from −2.52 to −1.28 for Se.", "The remaining notes are on the crystal's structure and ground state.", "The crystal lies 8 meV per atom above another structure of this formula, one from the Materials Project in space group Cccm."]}, "run_times": {"this_property": ["r²SCAN+rVV10 finite-difference Γ-point phonons with their ground state (7 atoms, 96 k-points): 37 s on 16 vCPUs (Intel Xeon).", "r²SCAN DFPT permittivity and Born charges with their ground state (7 atoms, 96 k-points, further k-points of its own for the field's response): 26 s on 4 vCPUs (AMD EPYC).", "Together these used 12 vCPU-minutes."]}}